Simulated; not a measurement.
{"formula": "TiCl3", "space_group": "C2/m", "property": "band gap and magnetic moments under pressure", "method": {"name": "r²SCAN+U+rVV10 (U = 1.4 eV on Ti), from cells of slightly less and more volume with the shape and atoms relaxed, at 0 K", "program": "dft", "known_error": "In our tests of r²SCAN on nine mostly stiff crystals without moments, the gap's dE/d ln V was on average 1.0 eV from the measured one and its dE/dP 7 meV per GPa, though a soft crystal's error per GPa can be many times that, and those tests say nothing of a magnet's slopes."}, "notes": ["Its molecules, chains or layers are only weakly bound to one another, so the modulus, and any slope per GPa, is rough.", "The remaining notes are on the crystal's structure and ground state.", "In our tests on five chlorides and bromides, the gap in r²SCAN with a U was up to 1.5 eV too narrow.", "r²SCAN+U+rVV10 can choose the wrong magnetic order, or give one to a crystal that really has none.", "A U can give moments to a compound with one d electron that really has none, as it does the metal SrVO₃, and VO₂, whose ions really pair.", "With a U, an order of the d orbitals can distort a crystal far more than it really does."], "values": {"gap_slope_with_pressure_meV_per_GPa": -81.1, "gap_slope_with_log_volume_eV": 1.26, "least_direct_gap_slope_with_log_volume_eV": 1.27, "log_moment_slope_with_log_volume": 0.07, "hydrostatic_bulk_modulus_GPa": 15.5}, "structure": {"cell": {"a": 6.093, "b": 10.834, "c": 5.868, "beta": 90.01}, "sites": [["Ti", "4g", 0, 0.1607, 0], ["Cl", "4i", 0.153, 0, 0.7602], ["Cl", "8j", 0.1821, 0.3242, 0.7654]], "relaxed_in": "r²SCAN+U+rVV10 (U = 1.4 eV on Ti)", "starting_structure": "a calculated one from the Materials Project"}, "ground_state": {"method": "r²SCAN+U+rVV10", "program": "dft", "energy_above_hull_meV_per_atom": 0, "band_gap_eV": 1.7, "magnetic_order": "antiferromagnetic"}, "notes_on_the_results": {"notes": ["With 2% less and more volume (steps of 0.02 in ln V), and the shape and atoms relaxed, in the same magnetic order, the pressure changes by +0.34 and −0.28 GPa, which is a bulk modulus of 15.5 GPa. Each 1% of volume changes a by 0.21%, b by 0.20% and c by 0.59%, and the angles too.", "The r²SCAN+U+rVV10 gap changes by −26 meV when squeezed and by +24 meV when stretched, so dE/d ln V is 1.26 eV and dE/dP is −81.1 meV per GPa.", "The least direct gap changes by −26 meV when squeezed and by +25 meV when stretched, so its dE/d ln V is 1.27 eV and its dE/dP is −81.6 meV per GPa.", "The integral of the spin density's size, which is 0.27 μB per atom, changes by −0.16% when squeezed and by +0.14% when stretched, so d ln m/d ln V is 0.07.", "The remaining notes are on the crystal's structure and ground state.", "The crystal's relaxation began in space group P-31m with 8 atoms in the primitive cell, and didn't keep that symmetry."]}, "run_times": {"this_property": ["r²SCAN+U+rVV10 relaxation in a fixed cell, 9 runs (16 atoms, 108 k-points, spin-polarised): from 12 s (1 step) to 98 s (5 steps) on 16 vCPUs, summing to 6.4 min.", "r²SCAN+U+rVV10 single point with band energies, 3 runs (16 atoms, 108 k-points, spin-polarised): from 13 s (bands at 37 k-points) to 44 s (bands at 38 k-points) on 16 vCPUs, summing to 81 s.", "Together these used 2.1 vCPU-hours."]}}